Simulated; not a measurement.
{"series": "Permittivity and gap: Ruddlesden–Popper Sr₃Ti₂O₇ with 1 M for Sr in 2 formula units, stress-free", "what_changes": "M", "about": "These values are gathered from the members' own records, and the series may have further members that aren't given here. A pair of members is compared in the methods that have both. The methods disagree on it if two put it in opposite orders, each by more than any stated margin, and it's otherwise too close to tell if one is within that margin. Signs are counted likewise. A percentage is null where the mean size is within the margin. Agreement between methods doesn't show that they're right.", "quantities": [{"quantity": "1000 over the mean static permittivity", "methods_and_checks": ["DFT in VASP at 0 K, in small ordered cells, from structures that the learned potential PET-MAD proposed. Each functional has its own relaxations. A ferroelectric cell's permittivity is that of one frozen domain. So a dopant or strain that makes it more polar can lower it here, and yet raise it at room temperature, by bringing the Curie point nearer. No such permittivity has a check against measurements. Of the checks against measurements that bear on such cells, r²SCAN+rVV10 passed 2 and missed 3, as the members' records say. It missed the check of changes with doping and alloying. A doped cell is one arrangement in one shape of cell, either of which can decide the sign of a change."], "members": [{"member": "Ba", "r²SCAN+rVV10": 7.4, "PBEsol": 5.6, "LDA": 10.2}, {"member": "Ca", "note": "By formal charges, its ions' shifts give a polarisation in µC/cm² of 4.7 in r²SCAN+rVV10, 5.5 in PBEsol and 4.8 in the LDA. Its own record lists a doubt.", "r²SCAN+rVV10": 11.3, "PBEsol": 9.4, "LDA": 13.3}, {"member": "Pb", "note": "By formal charges, its ions' shifts give a polarisation in µC/cm² of 7.3 in r²SCAN+rVV10, 7.6 in PBEsol and 6.3 in the LDA. Its own record lists a doubt.", "r²SCAN+rVV10": 8.5, "PBEsol": 6.4, "LDA": 9.6}], "agreement": {"margin": 0.3, "all methods": {"on_each_member's_sign": {"agree": 3, "disagree": 0}, "on_each_pair's_order": {"agree": 2, "disagree": 1}}, "PBEsol against r²SCAN+rVV10": {"on_each_member's_sign": {"agree": 3, "disagree": 0}, "on_each_pair's_order": {"agree": 3, "disagree": 0}, "mean_difference": -1.93, "mean_absolute_difference_as_percent_of_the_mean_size": 21.3, "mean_absolute_difference_in_changes_between_members_as_percent_of_their_mean_size": 7.7}, "LDA against r²SCAN+rVV10": {"on_each_member's_sign": {"agree": 3, "disagree": 0}, "on_each_pair's_order": {"agree": 2, "disagree": 1}, "mean_difference": 1.97, "mean_absolute_difference_as_percent_of_the_mean_size": 21.7, "mean_absolute_difference_in_changes_between_members_as_percent_of_their_mean_size": 43.6}}}, {"quantity": "the permittivity between fields of ±1 MV/cm along the most polarisable axis", "methods_and_checks": ["DFT in VASP at 0 K, in small ordered cells, from structures that the learned potential PET-MAD proposed. Each functional has its own relaxations. Of the checks against measurements that bear on such cells, r²SCAN+rVV10 passed none and missed 1, as the members' records say. A doped cell is one arrangement in one shape of cell, either of which can decide the sign of a change."], "members": [{"member": "Ba", "r²SCAN+rVV10": 128.0, "PBEsol": 146.0, "LDA": 112.0}, {"member": "Ca", "note": "Its own record lists a doubt.", "r²SCAN+rVV10": 114.0, "PBEsol": 132.0, "LDA": 100.0}, {"member": "Pb", "note": "Its own record lists a doubt.", "r²SCAN+rVV10": 143.0, "PBEsol": 163.0, "LDA": 131.0}], "agreement": {"margin": 3.9, "all methods": {"on_each_member's_sign": {"agree": 3, "disagree": 0}, "on_each_pair's_order": {"agree": 3, "disagree": 0}}, "PBEsol against r²SCAN+rVV10": {"on_each_member's_sign": {"agree": 3, "disagree": 0}, "on_each_pair's_order": {"agree": 3, "disagree": 0}, "mean_difference": 18.7, "mean_absolute_difference_as_percent_of_the_mean_size": 14.5, "mean_absolute_difference_in_changes_between_members_as_percent_of_their_mean_size": 6.9}, "LDA against r²SCAN+rVV10": {"on_each_member's_sign": {"agree": 3, "disagree": 0}, "on_each_pair's_order": {"agree": 3, "disagree": 0}, "mean_difference": -14.0, "mean_absolute_difference_as_percent_of_the_mean_size": 10.9, "mean_absolute_difference_in_changes_between_members_as_percent_of_their_mean_size": 13.8}}}, {"quantity": "the gap, in eV", "methods_and_checks": ["DFT in VASP at 0 K, in small ordered cells, from structures that the learned potential PET-MAD proposed. Each functional has its own relaxations, but for the hybrids and any G₀W₀, which are on the r²SCAN+rVV10 structures. Of the checks against measurements that bear on such cells, HSE06 passed 1 and missed none, as the members' records say. A doped cell is one arrangement in one shape of cell, either of which can decide the sign of a change."], "members": [{"member": "Ba", "r²SCAN+rVV10": 2.31, "PBEsol": 1.89, "LDA": 1.89, "HSE06": 3.43, "dielectric-dependent hybrid": 3.55}, {"member": "Ca", "note": "Its own record lists a doubt.", "r²SCAN+rVV10": 2.39, "PBEsol": 2.01, "LDA": 2.01, "HSE06": 3.51, "dielectric-dependent hybrid": 3.65}, {"member": "Pb", "note": "Its own record lists a doubt.", "r²SCAN+rVV10": 1.73, "PBEsol": 1.39, "LDA": 1.27, "HSE06": 2.55, "dielectric-dependent hybrid": 2.67}], "agreement": {"margin": 0.02, "all methods": {"on_each_member's_sign": {"agree": 3, "disagree": 0}, "on_each_pair's_order": {"agree": 3, "disagree": 0}}, "PBEsol against r²SCAN+rVV10": {"on_each_member's_sign": {"agree": 3, "disagree": 0}, "on_each_pair's_order": {"agree": 3, "disagree": 0}, "mean_difference": -0.38, "mean_absolute_difference_as_percent_of_the_mean_size": 17.7, "mean_absolute_difference_in_changes_between_members_as_percent_of_their_mean_size": 12.1}, "LDA against r²SCAN+rVV10": {"on_each_member's_sign": {"agree": 3, "disagree": 0}, "on_each_pair's_order": {"agree": 3, "disagree": 0}, "mean_difference": -0.42, "mean_absolute_difference_as_percent_of_the_mean_size": 19.6, "mean_absolute_difference_in_changes_between_members_as_percent_of_their_mean_size": 12.1}, "HSE06 against r²SCAN+rVV10": {"on_each_member's_sign": {"agree": 3, "disagree": 0}, "on_each_pair's_order": {"agree": 3, "disagree": 0}, "mean_difference": 1.02, "mean_absolute_difference_as_percent_of_the_mean_size": 47.6, "mean_absolute_difference_in_changes_between_members_as_percent_of_their_mean_size": 45.5}, "dielectric-dependent hybrid against r²SCAN+rVV10": {"on_each_member's_sign": {"agree": 3, "disagree": 0}, "on_each_pair's_order": {"agree": 3, "disagree": 0}, "mean_difference": 1.15, "mean_absolute_difference_as_percent_of_the_mean_size": 53.5, "mean_absolute_difference_in_changes_between_members_as_percent_of_their_mean_size": 48.5}}}]}